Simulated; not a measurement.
{"formula": "HfRh2", "space_group": "Cmmm", "property": "optical response and colour of a metal", "method": {"name": "r²SCAN", "program": "dft", "known_error": "In our tests on 21 metals, its reflectance near 633 nm missed the measured one by 4 percentage points in the median, but by 19 to 28 in copper, TiN and AuAl₂, and in an earlier test by 38 in VN."}, "notes": ["The spectrum is that of independent particles, without local fields or spin–orbit coupling. The free electrons' damping isn't calculated, but taken as 0.1 eV. The transitions between bands are smeared by 0.1 eV, and their lifetimes, which would smooth peaks and dips, are left out.", "A reflectance is a flat surface's at normal incidence, and the colour is that of its mirror reflection in daylight. They and ε are means over polarisations. The film is free-standing and has that mean ε, and the sunlight is AM1.5G. The sphere is far smaller than the wavelength, and a value for a range is a mean over photon energy. The dip is the lowest clear local minimum from 390 to 750 nm, and its place is only rough.", "The lowest plasmon is taken as the first energy at which ε₁ rises through zero with an ε₂ under 2, or under 5 if that zero is sharp. The strongest peak of energy loss can lie far higher. Over 8 eV ε₁ often grazes zero, so the plasmon can be many eV wide, and another zero could have counted. Its energy hasn't been tested against measurement."], "structure": {"cell": {"a": 3.972, "b": 12.398, "c": 3.828}, "sites": [["Hf", "4i", 0, 0.3497, 0], ["Rh", "2a", 0, 0, 0], ["Rh", "2c", 0.5, 0, 0.5], ["Rh", "4j", 0, 0.1659, 0.5]], "relaxed_in": "r²SCAN", "starting_structure": "a calculated one from the Alexandria database"}, "values": {"unscreened_plasma_energy_of_free_electrons_eV": 4.7, "least_unscreened_plasma_energy_over_polarisations_eV": 3.5, "polarisation_of_plasmon_and_onset": "along a", "lowest_plasmon_eV": 10.47, "interband_onset_eV": null, "reflectance_percent": {"450 nm": 50, "550 nm": 51, "633 nm": 53, "650 nm": 53}, "permittivity_at_633_nm": {"ε1": 4.6, "ε2": 23}, "dip_in_reflectance": {"wavelength_nm": 440, "reflectance_percent": 50}, "interband_ε2": {"0.5 eV": 59, "0.75 eV": 46, "1 eV": 30, "1.25 eV": 25, "1.5 eV": 28, "2 eV": 23, "3 eV": 21, "5 eV": 13}, "colour_CIELAB": {"L*": 77, "a*": 0, "b*": 2, "C*": 2}, "sunlight_absorbed_by_an_opaque_piece_percent": 42, "daylight_through_a_10_nm_film_percent": 20, "width_of_hyperbolic_range_eV": 0.0, "absorption_of_a_small_sphere_in_water_um2_per_um3": {"400 to 700 nm": 11, "700 to 1350 nm": 5.0}, "mean_interband_ε2_from_800_to_2500_nm": 35}, "ground_state": {"method": "r²SCAN", "program": "dft", "energy_above_hull_meV_per_atom": 6, "magnetic_order": "none"}, "notes_on_the_results": {"notes": ["The free electrons' plasma energy is 4.70 eV (5.5 along a, 3.5 along b and 4.9 along c). The plasmon is given for light polarised along a, where the crystal conducts best. That polarisation's ε₁ first rises through zero at 1.36 eV, but with an ε₂ of 18 that is too damped to count as a plasmon. The lowest zero that is sharp, or has little loss, is the plasmon at 10.47 eV.", "For light polarised along a, the ε₂ of the transitions between bands is already over 1 at 0.3 eV, the lowest energy that is looked at, so no onset is given. A clear window, in which it stays under 1 just above the plasmon, is looked for only where the plasmon lies under 5 eV.", "At 633 nm, depending on the polarisation, it reflects 50% along a, 57% along b and 53% along c, a contrast of 7 points.", "The absorption of a small sphere of it in water has no strong, clear peak between 0.5 and 5 eV, but rises to 41 μm² per μm³ by 5 eV. The sphere's plasmon needs ε₁ near −3.5 and a small ε₂.", "From 3.39 eV to 4.37 eV, ε₁ is negative for one polarisation and positive for another, and that is the widest of several such stretches. But to count as hyperbolic it has to be larger in size than ε₂ in both, and no such range is 0.05 eV wide. Within that stretch it comes nearest at 3.96 eV, where ε is −4.6 + 20i along a, −2.1 + 16i along b and 4.5 + 19i along c."]}, "run_times": {"this_property": ["r²SCAN single point with independent-particle optics (6 atoms, 648 k-points, 121 bands, k·p interpolation between the k-points): 2.2 min on 4 vCPUs (AMD EPYC)."]}}